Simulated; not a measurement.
{"formula": "KZnScCl6", "space_group": "P-31c", "property": "orbital make-up of the electronic states", "method": {"name": "r²SCAN+rVV10, with Löwdin's projections of the states", "program": "our DFT code", "known_error": "In our tests on 61 crystals, our DFT code and VASP agreed within 0.05 eV on a centre and 1 point on a share nine times in ten, but another choice of orbitals often changes a share by 10 to 60% of itself, and typically moves a centre by 0.1 eV, or by 0.3 for an early metal's d and 0.7 for a metal's p."}, "notes": ["Our DFT code projects the states on free atoms' orbitals, made orthogonal by Löwdin's method, and our own script averages over energy, so counts and shares are approximate.", "A shell's centre is the mean energy of the middle 80% of its filled states, over all its element's atoms, and its marks are the means around their 10% and 90% points. Its count includes its share of the bonds, so a formally empty shell has one too.", "In our tests against measurement (in arXiv:1505.05245 and arXiv:2007.11150), r²SCAN put the d states of Zn and Cd 1.6 to 3.2 eV too high.", "Energies are from the valence-band top, and states are counted down to −17 eV. A shell may have gaps between its marks, so its centre is a mean and needn't be a level. Weight in a distant band can pull a mark far out, and the centre too.", "The shares of the highest filled and the lowest empty state are means over any states that are degenerate with them. Those within 0.3 eV can differ, since a flatter band nearby can outweigh that state.", "The rest of the states lies in shells that aren't named, such as most elements' outer s, or in no orbital, as between the atoms. Most metals' empty p shells aren't projected on, so their neighbours' counts and shares take in part of that weight.", "The d shell of Sc is wide enough to take in part of the neighbours' states, so its weight in the filled states can be too high.", "The remaining notes are on the crystal's structure and ground state.", "The gap of a halide in r²SCAN+rVV10 is typically 25 to 35% too narrow, by our tests."], "values": {"filled_shells": {"K 3p": {"electrons_per_atom": 6.0, "centre_eV": -10.99, "lower_mark_eV": -11.0, "upper_mark_eV": -10.9}, "Zn 3d": {"electrons_per_atom": 10.0, "centre_eV": -4.63, "lower_mark_eV": -4.8, "upper_mark_eV": -3.7}, "Sc 3d": {"electrons_per_atom": 1.5, "centre_eV": null, "lower_mark_eV": null, "upper_mark_eV": -0.8}, "Cl 3p": {"electrons_per_atom": 5.6, "centre_eV": -1.3, "lower_mark_eV": -2.9, "upper_mark_eV": -0.2}}, "shares_within_0.3_eV_of_the_valence_band_top_percent": {"Cl 3p": 94, "Zn 3d": 5, "the rest": 1}, "shares_within_0.3_eV_of_the_conduction_band_bottom_percent": {"Sc 3d": 81, "Cl 3p": 7, "the rest": 12}, "shares_of_the_highest_filled_state_percent": {"Cl 3p": 94, "Zn 3d": 5, "the rest": 1}, "shares_of_the_lowest_empty_state_percent": {"Sc 3d": 77, "Cl 3p": 4, "the rest": 18}}, "structure": {"cell": {"a": 6.413, "c": 13.47}, "sites": [["K", "2b", 0, 0, 0], ["Zn", "2c", "1/3", "2/3", 0.25], ["Sc", "2d", "2/3", "1/3", 0.25], ["Cl", "12i", 0.0037, 0.3728, 0.1448]], "relaxed_in": "r²SCAN+rVV10", "starting_structure": "a calculated one from the Alexandria database"}, "ground_state": {"method": "r²SCAN+rVV10", "program": "our DFT code", "energy_above_hull_meV_per_atom": 15, "magnetic_order": "none"}, "notes_on_the_results": {"notes": ["Part of Sc 3d lies far down, among the s bands, which pull its lower mark down to −11.1 eV, and can pull its centre too, which comes out at −2.47 eV, so neither is given as a value.", "The highest energy at which K 3p holds most of the states is −10.93 eV, and the next band begins 6.10 eV above that."]}, "run_times": {"this_property": ["Our DFT code, r²SCAN+rVV10 single point with density of states (18 atoms, 75 k-points, 500-point k-mesh for the density of states): 30 s on 16 vCPUs (Intel Xeon)."]}}